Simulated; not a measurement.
{"formula": "Cu2Au6Ge", "space_group": "C2/m", "property": "optical response and colour of a metal", "method": {"name": "r²SCAN", "program": "dft", "known_error": "In our tests on 21 metals, its reflectance near 633 nm missed the measured one by 4 percentage points in the median, but by 19 to 28 in copper, TiN and AuAl₂, and in an earlier test by 38 in VN."}, "notes": ["The spectrum is that of independent particles, without local fields or spin–orbit coupling. The free electrons' damping isn't calculated, but taken as 0.1 eV. The transitions between bands are smeared by 0.1 eV, and their lifetimes, which would smooth peaks and dips, are left out.", "A reflectance is a flat surface's at normal incidence, and the colour is that of its mirror reflection in daylight. They and ε are means over polarisations. The film is free-standing and has that mean ε, and the sunlight is AM1.5G. The sphere is far smaller than the wavelength, and a value for a range is a mean over photon energy.", "r²SCAN puts the filled d bands of Cu and Au too high, so any transitions from them begin too low, in a true metal by some tenths of an eV.", "The lowest plasmon is taken as the first energy at which ε₁ rises through zero with an ε₂ under 2, or under 5 if that zero is sharp."], "values": {"unscreened_plasma_energy_of_free_electrons_eV": 6.33, "least_unscreened_plasma_energy_over_polarisations_eV": 5.96, "polarisation_of_plasmon_and_onset": "in the direction in which the crystal conducts best", "lowest_plasmon_eV": null, "interband_onset_eV": null, "reflectance_percent": {"450 nm": 57, "550 nm": 64, "633 nm": 71, "650 nm": 72}, "permittivity_at_633_nm": {"ε1": -14, "ε2": 14}, "interband_ε2": {"0.5 eV": 98, "0.75 eV": 53, "1 eV": 37, "1.25 eV": 28, "1.5 eV": 22, "2 eV": 13, "3 eV": 9.9, "5 eV": 5.7}, "plasmonic_quality_−ε1/ε2_at_633_nm": 0.96, "colour_CIELAB": {"L*": 84, "a*": 3, "b*": 6, "C*": 7}, "sunlight_absorbed_by_an_opaque_piece_percent": 28, "daylight_through_a_10_nm_film_percent": 30, "width_of_hyperbolic_range_eV": 0.0, "absorption_of_a_small_sphere_in_water_um2_per_um3": {"400 to 700 nm": 20, "700 to 1350 nm": 3.3}, "mean_interband_ε2_from_800_to_2500_nm": 42}, "structure": {"cell": {"a": 8.79, "b": 4.136, "c": 8.35, "beta": 105.27}, "sites": [["Cu", "4i", 0.3227, 0, 0.7656], ["Au", "4i", 0.002, 0, 0.3209], ["Au", "4i", 0.3331, 0, 0.443], ["Au", "4i", 0.3387, 0, 0.1007], ["Ge", "2a", 0, 0, 0]], "relaxed_in": "r²SCAN", "starting_structure": "a calculated one from the Alexandria database"}, "ground_state": {"method": "r²SCAN", "program": "dft", "energy_above_hull_meV_per_atom": 77, "magnetic_order": "none"}, "notes_on_the_results": {"notes": ["The free electrons' plasma energy is 6.33 eV (6.7 at 22° from a, 6.3 along b and 6.0 at 37° from c). The plasmon is given for light polarised in the direction in which the crystal conducts best. That polarisation's ε₁ first rises through zero at 9.33 eV, but with an ε₂ of 2.9 that is too damped to count as a plasmon. With such a loss a zero counts only if its width is under a fifth of its energy, and this one's width is more than that energy. That polarisation has no plasmon up to 22 eV.", "For light polarised in the direction in which the crystal conducts best, the ε₂ of the transitions between bands is already over 1 at 0.3 eV, the lowest energy that is looked at, so no onset is given.", "At 633 nm, depending on the polarisation, the reflectance runs from 69 to 74%, a contrast of 5 points.", "The absorption of a small sphere of it in water has no strong, clear peak between 0.5 and 5 eV, but rises to 80 μm² per μm³ by 5 eV. The sphere's plasmon needs ε₁ near −3.5 and a small ε₂."]}, "run_times": {"this_property": ["r²SCAN single point with independent-particle optics (9 atoms, 450 k-points, 225-point k-mesh for the optics, 130 bands, k·p interpolation between the k-points): 3.5 min on 4 vCPUs (Intel Xeon)."]}}